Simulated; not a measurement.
{"formula": "V6Mo5Al", "space_group": "Immm", "property": "electric field gradients and quadrupole couplings", "method": {"name": "r²SCAN", "program": "dft", "known_error": "In our tests on 74 crystals, 83 quadrupole couplings of various elements lay typically 10% from the measured ones, and within 25% four times in five, though small ones can be far off."}, "notes": ["The gradients are for atoms at rest. Vzz is the tensor's principal value of largest size. A coupling is the size of eQVzz/h, for the isotope's tabulated quadrupole moment Q (Stone, IAEA, INDC(NDS)-0833, 2021). A site's number counts its element's sites in the structure's order."], "values": {"sites": {"V1": {"Vzz_1e21_V_per_m2": 2.14, "asymmetry": 0.47, "isotope": "51V", "quadrupole_coupling_size_MHz": 2.68, "highest_NQR_line_MHz": 0.562}, "V2": {"Vzz_1e21_V_per_m2": 1.55, "asymmetry": 0.59, "isotope": "51V", "quadrupole_coupling_size_MHz": 1.95, "highest_NQR_line_MHz": 0.403}, "Mo1": {"Vzz_1e21_V_per_m2": 6.61, "asymmetry": 0.17, "isotope": "95Mo", "quadrupole_coupling_size_MHz": 3.52, "highest_NQR_line_MHz": 1.05}, "Mo2": {"Vzz_1e21_V_per_m2": 1.11, "asymmetry": 0.02, "isotope": "95Mo", "quadrupole_coupling_size_MHz": 0.591, "highest_NQR_line_MHz": 0.177}, "Mo3": {"Vzz_1e21_V_per_m2": -2.39, "asymmetry": 0.75, "isotope": "95Mo", "quadrupole_coupling_size_MHz": 1.27, "highest_NQR_line_MHz": 0.351}, "Al": {"Vzz_1e21_V_per_m2": 0.35, "asymmetry": 0.13, "Vzz_axis": "along b", "isotope": "27Al", "quadrupole_coupling_size_MHz": 1.23, "highest_NQR_line_MHz": 0.368}}}, "structure": {"cell": {"a": 4.295, "b": 6.137, "c": 12.998}, "sites": [["V", "4g", 0, 0.2383, 0], ["V", "8l", 0, 0.2543, 0.3309], ["Mo", "2b", 0, 0.5, 0.5], ["Mo", "4i", 0, 0, 0.169], ["Mo", "4j", 0.5, 0, 0.341], ["Al", "2c", 0.5, 0.5, 0]], "relaxed_in": "r²SCAN", "starting_structure": "a calculated one from the Alexandria database"}, "ground_state": {"method": "r²SCAN", "program": "dft", "energy_above_hull_meV_per_atom": 14, "magnetic_order": "none"}, "notes_on_the_results": {"notes": ["By Löwdin's projections, Al's p orbital along the axis of Vzz holds 0.90 electrons, and the two across it 0.90 each on average. These counts move charge from anions to cations, so they compare only between sites with like neighbours, and to about 0.03 electron. In our tests an imbalance of under 0.2 electron followed the gradient poorly.", "At V1, V2, Mo1, Mo2 and Mo3, a coarser mesh of k-points may change the gradient by up to a quarter, or by 0.04 × 10²¹ V/m² where it is small."]}, "run_times": {"this_property": ["r²SCAN single point with electric field gradients, 2 runs (12 atoms): 8 s (540 k-points) and 15 s (1,125 k-points) on 16 vCPUs (AMD EPYC).", "r²SCAN single point (12 atoms, 540 k-points): 15 s on 16 vCPUs (AMD EPYC).", "Together these used 10 vCPU-minutes."]}}